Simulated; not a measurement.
{"formula": "Mg2PdSi2", "space_group": "C2/m", "property": "relaxed structure and formation energy", "method": {"name": "r²SCAN", "program": "dft", "known_error": "On alloys and other crystals with few anions or none in our tests, it missed measured formation enthalpies by 0.05 eV per atom and volumes by 1.5% on average. Its competing phases and elements may have used any of our builds. Put on one zero, their energies agreed within 0.13 meV per atom in nine of ten, but about one magnetic run in fifty ended in another state."}, "notes": ["A learned potential took the relaxation's first steps, and DFT finished it. No distortion of lower symmetry was looked for, except any that an order of spins or orbitals brings, so the crystal may be unstable against one.", "The hull is built from a list of measured and predicted phases of these elements, in the same method. Most of those were relaxed by a learned potential and then loosely by DFT, which in a few left the potential's cell as it was.", "In our tests the cohesive energies of 22 transition metals missed by 0.4 eV per atom on average, and a compound carries its elements' errors in proportion.", "The states at the Fermi level are averaged over about 0.1 eV.", "A label such as Mg1 counts that element's sites, in the structure's order.", "The formation energy is relative to hcp Mg, fcc Pd (ferromagnetic in r²SCAN, unlike the real metal; the moments lower that metal by about 10 meV per Pd atom) and diamond Si.", "Our list of phases has no other structure of this formula, so none was compared."], "values": {"formation_energy_eV_per_atom": -0.379, "energy_above_hull_meV_per_atom": 21, "cohesive_energy_eV_per_atom": 3.75, "band_gap_eV": 0.0, "states_at_fermi_level_per_eV_per_atom": 0.25, "unenhanced_sommerfeld_coefficient_mJ_per_K2_per_mol_of_atoms": 0.58, "density_g_per_cm3": 4.1, "volume_Å3_per_atom": 17.12, "magnetic_order": "none", "dimensions_of_bonding": 3, "is_polar": false, "nearest_neighbours_Å": {"Si–Si": 2.34, "Pd–Si": 2.41, "Mg–Si": 2.77}, "neighbours": {"Mg1": "7 Si at 2.82 to 3.18 Å, 4 Pd (1 at 2.84, 2 at 2.90 and 1 at 3.07 Å) and 4 Mg (1 at 3.31, 1 at 3.44 and 2 at 3.47 Å)", "Mg2": "6 Si at 2.77 to 2.93 Å, 2 Pd at 3.02 Å and 6 Mg at 3.31 to 3.47 Å", "Pd": "4 Si (2 at 2.41, 1 at 2.46 and 1 at 2.51 Å) and 6 Mg at 2.84 to 3.07 Å", "Si1": "1 Si at 2.34 Å, 3 Pd (2 at 2.41 and 1 at 2.51 Å) and 6 Mg at 2.86 to 3.18 Å", "Si2": "1 Si at 2.36 Å, 1 Pd at 2.46 Å (Si–Si–Pd 111°) and 7 Mg at 2.77 to 2.93 Å"}, "shortest_distances_of_other_pairs_Å": {"Pd–Pd": 3.37}, "lowest_mixture_of_other_formulas": [{"formula": "Mg4Pd4Si3", "space_group": "C2/c", "share_of_atoms": 0.55, "formation_energy_eV_per_atom": -0.617, "structure_is_by_analogy": true}, {"formula": "Mg2Si", "space_group": "Fm-3m", "share_of_atoms": 0.3, "formation_energy_eV_per_atom": -0.204, "structure_is_from": "the Materials Project"}, {"formula": "Si", "share_of_atoms": 0.15}], "energy_above_that_mixture_meV_per_atom": 21}, "structure": {"cell": {"a": 9.704, "b": 4.122, "c": 9.578, "beta": 116.66}, "sites": [["Mg", "4i", 0.0025, 0, 0.3216], ["Mg", "4i", 0.1908, 0, 0.1071], ["Pd", "4i", 0.2759, 0, 0.6488], ["Si", "4i", 0.365, 0, 0.4402], ["Si", "4i", 0.4781, 0, 0.1115]], "relaxed_in": "r²SCAN", "before_relaxation": {"source": "a calculated one from the Open Quantum Materials Database", "space_group": "C2/m", "cell": {"a": 9.696, "b": 4.143, "c": 9.589, "beta": 116.36}, "sites": [["Mg", "4i", 0.0016, 0, 0.3205], ["Mg", "4i", 0.1905, 0, 0.1068], ["Pd", "4i", 0.2769, 0, 0.6512], ["Si", "4i", 0.3648, 0, 0.4396], ["Si", "4i", 0.4758, 0, 0.1106]]}}, "notes_on_the_results": {"notes": ["The relaxed crystal is itself among the listed phases, one from OQMD.", "No moments survive from a start with parallel spins."]}, "run_times": {"relaxation_and_ground_state": ["The learned potential PET-MAD, first guess at the structure, which DFT may not use (10 atoms): 8 s on 4 vCPUs (AMD EPYC).", "r²SCAN single point, 2 runs (10 atoms): 10 s (240 k-points, light settings) and 11 s (64 k-points, spin-polarised) on 4 vCPUs (AMD EPYC).", "r²SCAN single point, 2 runs (10 atoms): 7 s (240 k-points, spin-polarised, light settings) and 8 s (540 k-points) on 16 vCPUs (AMD EPYC).", "r²SCAN relaxation, 2 runs (10 atoms): 14 s (240 k-points, 6 steps) and 21 s (540 k-points, 5 steps) on 16 vCPUs (AMD EPYC).", "r²SCAN single point with band energies (10 atoms, 288 k-points, bands at 346 k-points): 14 s on 16 vCPUs (AMD EPYC).", "Together these used 19 vCPU-minutes."]}}